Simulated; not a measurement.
{"formula": "FrFeF3", "space_group": "C2/m", "property": "magnetic ground state among collinear orders", "method": {"name": "r²SCAN+U (U = 2.5 eV on Fe)", "program": "dft", "known_error": "On oxides and halides with a U in our tests, it told rightly whether a magnet has a net moment or is an antiferromagnet in 158 of 184, missed measured ordered moments by 0.3 μB on average, and gave an order to 10 of 11 that really have none."}, "notes": ["The moments are spins alone, and a site's is that within a sphere whose radius is about 0.4 of its atom's shortest bond.", "A label such as Fe1 counts that element's sites, in the structure's order.", "The values with spin–orbit coupling rest on a further run, with no atom moved and the spins started along c. All the others leave it out.", "Nearly all the compounds of Fr from which the hull is built are copies of like elements' compounds, so a missing competing phase is likelier than usual.", "In our tests on five chlorides and bromides, the gap in r²SCAN with a U was up to 1.5 eV too narrow. We have tested no fluoride, whose gap may be several eV too narrow.", "With a U, an order of the d orbitals can distort a crystal far more than it really does."], "caution": "Some of these results are doubtful; see the notes after them.", "structure": {"cell": {"a": 11.022, "b": 6.376, "c": 8.592, "beta": 117.67}, "sites": [["Fr", "2a", 0, 0, 0], ["Fr", "4i", 0.214, 0, 0.6406], ["Fe", "2d", 0, 0.5, 0.5], ["Fe", "4i", 0.3781, 0, 0.1321], ["F", "2b", 0, 0.5, 0], ["F", "4e", 0.25, 0.25, 0], ["F", "4i", 0.3004, 0, 0.3248], ["F", "8j", 0.0097, 0.2865, 0.3157]], "relaxed_in": "r²SCAN+U (U = 2.5 eV on Fe)", "starting_structure": "a guess, made by putting other elements into another crystal's structure, with its cell estimated from like compounds, by learned potentials and a fit to DFT's volumes"}, "values": {"magnetic_order": "antiferromagnetic", "kind_of_order_is_decided_in_this_method": true, "net_moment_μB_per_formula_unit": 0.0, "site_moments_μB": {"Fe1": [3.43, -3.43], "Fe2": [3.5, -3.5], "F4": [0.06, -0.06], "F3": [0.07, -0.07]}, "with_spin_orbit": {"sizes_of_spin_moments_μB": {"Fe": 3.47}}, "without_it_on_the_same_k_points": {"sizes_of_spin_moments_μB": {"Fe": 3.48}}, "list_of_orders": [{"order": "the ground state's order (spins opposed in none of the Fe1–Fe2 pairs at 2.80 Å, all of the Fe2–Fe2 pairs at 4.17 Å and all at 4.25 Å)", "energy_meV_per_magnetic_atom": -10.5}, {"order": "spins opposed in half of the Fe1–Fe2 pairs at 2.80 Å, all of the Fe2–Fe2 pairs at 4.17 Å and all at 4.25 Å", "energy_meV_per_magnetic_atom": -6.9}, {"order": "spins opposed in none of the Fe1–Fe2 pairs at 2.80 Å, all of the Fe2–Fe2 pairs at 4.17 Å and none at 4.25 Å", "energy_meV_per_magnetic_atom": -6.9}, {"order": "parallel spins", "energy_meV_per_magnetic_atom": 0}]}, "ground_state": {"method": "r²SCAN+U", "program": "dft", "energy_above_hull_meV_per_atom": 0}, "notes_on_the_results": {"notes": ["By their coarse meshes of k-points, the list's energies can be several meV off.", "The crystal's relaxation began in space group R-3m with 15 atoms in the primitive cell, and didn't keep that symmetry.", "Spins are parallel out to 2.80 Å, and opposed in all of the Fe2–Fe2 pairs at 4.16 Å and in all at 4.25 Å. The spins form (001) layers 2.0 to 2.8 Å apart, three up and three down. The pairs that F bridges at over 140° are Fe–F–Fe at 4.16 Å (180°) and 4.25 Å (180°), all opposed.", "This is the lowest state found from 15 collinear starts. The list's distances and energies, per Fe, are from rougher runs with fewer k-points, on the structure relaxed from parallel spins. With the two compared states relaxed and with the full k-points, this state lies 10.4 meV per Fe below parallel spins. The list leaves out further states, from −6.9 up.", "The electrons with a U may settle in several states, and this is the lowest that a search found in this cell. The orbitals with a U have less symmetry than the starting structure, and the atoms were free to follow. A run that starts from free atoms' orbitals, with high parallel spins, ends instead in another insulating state. Before DFT's relaxation, which may have begun from a structure that a learned potential had relaxed, that lies 8 meV per atom above the lowest state that a search of the orbitals finds."]}}